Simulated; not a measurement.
{"formula": "K3Mo2O7Br", "space_group": "P6_3/mmc", "property": "effective masses", "method": {"name": "r²SCAN without spin–orbit coupling or phonons, as the bare bands' conductivity masses, averaged over each edge's carriers at 300 K", "program": "The DFT code and BoltzTraP2 26.3.1"}, "notes": ["A carrier's mass is the harmonic mean over directions.", "The distance to the next band is the least at one k-point, among the states within 0.1 eV of the edge.", "A density-of-states mass gives the effective density of states at 300 K, and can lie under the conductivity mass where a band isn't parabolic.", "Values are capped at 50 mₑ. A heavier mass is only rough, and the interpolation's noise can make it far too light.", "The remaining notes are on the crystal's structure and ground state.", "In a wide-gap oxide of Ti, V, Nb, Ta, Mo or W, the gap in r²SCAN is typically 0 to 15% below the measured edge of absorption, by our tests."], "caution": "Some of these results are doubtful; see the notes after them.", "values": {"electron_mass_mₑ": 6.1, "electron_masses_by_direction_mₑ": {"in the ab plane": 22, "along c": 2.5}, "electron_density_of_states_mass_mₑ": 12, "effective_density_of_conduction_states_at_300_K_per_cm3": 1.1e+21, "conduction_bottom_at": "M", "distance_to_the_next_conduction_band_eV": 0.0, "hole_mass_mₑ": 24, "hole_masses_by_direction_mₑ": {"in the ab plane": 17, "along c": "over 50"}, "hole_density_of_states_mass_mₑ": 20, "effective_density_of_valence_states_at_300_K_per_cm3": 2.3e+21, "valence_top_at": "M", "distance_to_the_next_valence_band_eV": 0.0}, "structure": {"cell": {"a": 5.997, "c": 15.626}, "sites": [["K", "2c", "1/3", "2/3", 0.25], ["K", "4f", "1/3", "2/3", 0.5409], ["Mo", "4e", 0, 0, 0.13], ["O", "2b", 0, 0, 0.25], ["O", "12k", 0.157, 0.314, 0.0917], ["Br", "2d", "1/3", "2/3", 0.75]], "relaxed_in": "r²SCAN", "starting_structure": "a calculated one from the Materials Project"}, "ground_state": {"method": "r²SCAN", "program": "dft", "energy_above_hull_meV_per_atom": 12, "magnetic_order": "none"}, "notes_on_the_results": {"notes": ["Holes, whose edge lies at M: 17.2 mₑ in the ab plane and 150 along c, with a harmonic mean of 24.4. Their density-of-states mass, with all bands and valleys, is 20.3 mₑ. At the edge's own wavevector, the next band lies 0.01 eV lower. Among the states within 0.1 eV of the edge, that vertical distance falls to zero.", "The interpolation failed our checks on a uniform k-mesh of 147 points, so these masses are from one of 400, with any finer points near the band edges."], "on_the_method": {"known_error": "We have no test on bands as narrow as its electrons' and holes', whose masses depend strongly on the functional, and whose real carriers often hop as small polarons."}}, "run_times": {"this_property": ["r²SCAN single point with band energies, 10 runs (26 atoms, 32 k-points): from 8 s (bands at 16 k-points) to 57 s (bands at 320 k-points) on 16 vCPUs (AMD EPYC), summing to 5.8 min.", "r²SCAN single point with band energies (26 atoms, 32 k-points, bands at 9 k-points): 19 s on 4 vCPUs (AMD EPYC).", "BoltzTraP2, band interpolation and Boltzmann transport, 2 runs (26 atoms, 10 bands): 3 s (68 irreducible k-points) and 43 s (1,003 irreducible k-points) on 4 vCPUs (AMD EPYC).", "Together these used 97 vCPU-minutes."]}}